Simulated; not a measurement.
{"formula": "LiTiNiAl", "space_group": "F-43m", "property": "spin–orbit splittings at the band edges", "method": {"name": "r²SCAN with spin–orbit coupling", "program": "dft", "known_error": "In our tests on 11 semiconductors with no atom heavier than tellurium, r²SCAN's split-off energies were typically 5% under the measured ones (in Carrier and Wei, arXiv:cond-mat/0403409), while its gaps are usually too narrow, and its spin splittings have had only one test against measurement (Sakano et al., arXiv:1205.3005)."}, "notes": ["The bands, and so the gap, were made self-consistent with spin–orbit coupling, with no atom moved.", "Coordinates of k are in the reciprocal axes of the conventional cell.", "The remaining notes are on the crystal's structure and ground state.", "In an intermetallic compound, boride, carbide or silicide of a transition metal, the gap in r²SCAN can be too wide as well as too narrow."], "structure": {"cell": {"a": 5.897}, "sites": [["Li", "4a", 0, 0, 0], ["Ti", "4c", 0.25, 0.25, 0.25], ["Ni", "4b", 0.5, 0.5, 0.5], ["Al", "4d", 0.75, 0.75, 0.75]], "relaxed_in": "r²SCAN", "starting_structure": "a calculated one from the Open Quantum Materials Database"}, "values": {"r²SCAN_gap_without_the_coupling_eV": 0.89, "r²SCAN_gap_with_the_coupling_eV": 0.88, "valence_top_at": "near k = (0.39, 0.39, 0)", "conduction_bottom_at": "X", "valence_spin_splitting_meV": 13, "conduction_spin_splitting_meV": 0, "conduction_spin_splitting_coefficient_α_eV_Å": "under 0.05"}, "ground_state": {"method": "r²SCAN", "program": "dft", "energy_above_hull_meV_per_atom": 0, "magnetic_order": "none"}, "notes_on_the_results": {"notes": ["Without the coupling, neither edge is a threefold level that lies clear of the other bands, so no split-off energy is given.", "Spins at the valence edge: the band's two branches lie 13 meV apart. The edge is a valley away from the k-points at which time reversal makes them meet, so it has no linear coefficient.", "Spins at the conduction edge: the band's two branches lie within 1 meV of each other. Near X they have no splitting that is linear in k, or one with a coefficient under 0.05 eV Å. The fit gives about 0.031, which is too small to be resolved here."]}, "run_times": {"this_property": ["r²SCAN+SOC single point with band energies (4 atoms, 7×7×7 k-mesh, with a search for the band edges over many further k-points): 8 s on 4 vCPUs (AMD EPYC)."]}}